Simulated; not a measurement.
{"formula": "La4RuSb", "space_group": "P2_1/m", "property": "Mössbauer parameters", "of": {"nucleus": "99Ru"}, "method": {"name": "r²SCAN", "program": "dft", "known_error": "These runs use the DFT code's usual PAW data, as the ground state did."}, "notes": ["The parameters are for atoms at rest. Velocities are for the γ ray of 89.4 keV. The coupling is eQVzz, for the excited level's tabulated quadrupole moment Q of +231 mb (Stone, IAEA, INDC(NDS)-0833, 2021).", "The hyperfine field rests on the calculated magnetic order, leaves out its orbital and dipolar parts, which can be as large, and isn't given as a value. In our tests on two oxides, with parallel spins, it was 0.9 and 2.9 times the measured one.", "The isomer shift is against Ru metal, from the density at the nucleus by a straight line that is fitted to the measured shifts of 11 sites. Four of those are complex ions, which we calculated in salts of our own choice. We haven't compared this nucleus's calculated couplings with measured ones.", "Spin–orbit coupling is left out, which can move the gradients at and beside Sb. In our tests it moved some heavy elements' by next to nothing, and Bi's in Bi₂Se₃ by over half.", "The gradients are those of the magnetic state, whose order, uneven filling of the orbitals or slight distortion can give a site a gradient or an asymmetry that the structure's symmetry forbids."], "caution": "The crystal's structure or ground state is in some doubt; see the notes after the results.", "structure": {"cell": {"a": 6.474, "b": 6.997, "c": 8.53, "beta": 94.4}, "sites": [["La", "2e", 0.0786, 0.25, 0.0882], ["La", "2e", 0.8382, 0.25, 0.6043], ["La", "4f", 0.4081, 0.502, 0.7874], ["Ru", "2e", 0.683, 0.25, 0.915], ["Sb", "2e", 0.2967, 0.25, 0.4529]], "relaxed_in": "r²SCAN", "starting_structure": "a calculated one from the Alexandria database"}, "values": {"sites": {"Ru": {"isomer_shift_mm_per_s": 0.19, "quadrupole_coupling_mm_per_s": 0.76, "Vzz_1e21_V_per_m2": 9.85, "asymmetry": 0.07, "Vzz_axis": "towards a neighbouring La", "contact_hyperfine_field_T": null}}}, "ground_state": {"method": "r²SCAN", "program": "dft", "energy_above_hull_meV_per_atom": 83, "magnetic_order": "ferromagnetic", "kind_of_order_is_decided_in_this_method": false}, "notes_on_the_results": {"notes": ["At Ru the calculation gives a contact hyperfine field of +0.8 T, counted as positive along the crystal's net spin moment.", "By Löwdin's projections in the DFT code, Ru's d orbitals hold 7.45 electrons, and dxy + dx²−y² − (dxz + dyz)/2 − dz² is +0.04, with z along the axis of Vzz. These counts move charge from anions to cations, so they compare only between sites with like neighbours, and to about 0.03 electron. A positive imbalance makes Vzz more positive, but uneven p orbitals, which aren't counted, often outweigh it.", "The remaining notes are on the crystal's structure and ground state.", "The magnetic order is undecided, since a rougher run with opposed spins, which are slight within the atomic spheres, ended near or below parallel spins and wasn't followed up. DFT often gives a metal weak moments that the real one lacks, so this one's may not be real."]}, "run_times": {"this_property": ["r²SCAN single point with electric field gradients (12 atoms, 480 k-points, spin-polarised): 8.3 min on 16 vCPUs (Intel Xeon).", "r²SCAN single point with electric field gradients on a coarser k-mesh as a check (12 atoms, 240 k-points, spin-polarised): 4.8 min on 16 vCPUs (Intel Xeon).", "r²SCAN single point, 2 runs (12 atoms, 240 k-points, spin-polarised): 1.7 to 1.8 min each on 16 vCPUs.", "Together these used 4.4 vCPU-hours."]}}